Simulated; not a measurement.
{"formula": "RbSrGeCl5", "space_group": "C2/c", "property": "effective masses", "method": {"name": "r²SCAN+rVV10 without spin–orbit coupling or phonons, as the bare bands' conductivity masses, averaged over each edge's carriers at 300 K", "program": "The DFT code and BoltzTraP2 26.3.1", "known_error": "We have no test on bands as narrow as its holes', whose masses depend strongly on the functional, and whose real carriers often hop as small polarons, while in our tests the electrons' masses of 12 semiconductors were 8% off HSE06's."}, "notes": ["A carrier's mass is the harmonic mean over directions.", "The distance to the next band is the least at one k-point, among the states within 0.1 eV of the edge.", "Coordinates of k are in the reciprocal axes of the conventional cell.", "The remaining notes are on the crystal's structure and ground state.", "The gap of a halide in r²SCAN+rVV10 is typically 25 to 35% too narrow, by our tests."], "structure": {"cell": {"a": 10.2, "b": 11.213, "c": 9.824, "beta": 113.34}, "sites": [["Rb", "4e", 0, 0.0861, 0.25], ["Sr", "4c", 0.25, 0.25, 0], ["Ge", "4e", 0, 0.4906, 0.25], ["Cl", "4e", 0, 0.8004, 0.25], ["Cl", "8f", 0.0214, 0.3436, 0.0854], ["Cl", "8f", 0.2191, 0.0107, 0.0922]], "relaxed_in": "r²SCAN+rVV10", "starting_structure": "a calculated one from the Alexandria database"}, "values": {"electron_mass_mₑ": 2.0, "electron_masses_by_direction_mₑ": {"at 14° from [10−1]": 1.1, "along b": 3.0, "at 11° from [101]": 4.7}, "electron_density_of_states_mass_mₑ": 3.4, "effective_density_of_conduction_states_at_300_K_per_cm3": 1.6e+20, "conduction_bottom_at": "zone-boundary point k = (0.5, 0.5, −0.5)", "distance_to_the_next_conduction_band_eV": 0.04, "hole_mass_mₑ": 3.0, "hole_masses_by_direction_mₑ": {"at 8° from the normal to the bc plane": 1.3, "at 8° from c": 8.3, "along b": 13}, "hole_density_of_states_mass_mₑ": 9.3, "effective_density_of_valence_states_at_300_K_per_cm3": 7.2e+20, "valence_top_at": "near k = (0.3, 0.33, −0.55)", "distance_to_the_next_valence_band_eV": 0.0}, "ground_state": {"method": "r²SCAN+rVV10", "program": "dft", "energy_above_hull_meV_per_atom": 107, "magnetic_order": "none"}, "run_times": {"this_property": ["r²SCAN+rVV10 single point with band energies, 6 runs (16 atoms, 18 k-points): from 10 s (bands at 39 k-points) to 41 s (bands at 320 k-points) on 16 vCPUs (Intel Xeon), summing to 2.7 min.", "r²SCAN+rVV10 single point with band energies (16 atoms, 18 k-points, bands at 1 k-point): 23 s on 4 vCPUs (Intel Xeon).", "BoltzTraP2, band interpolation and Boltzmann transport (16 atoms, 6 bands, 564 irreducible k-points): 22 s on 4 vCPUs (Intel Xeon).", "Together these used 46 vCPU-minutes."]}}